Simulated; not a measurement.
{"formula": "Nd(HCO2)3", "space_group": "R3m", "property": "second-order optical susceptibility", "method": {"name": "r²SCAN perturbation theory to third order, for the electrons at low frequency with the ions held", "program": "Our DFT code, with our own scripts for the figures over directions", "known_error": "In our tests on 17 crystals with gaps over 1.5 eV in r²SCAN, a main entry was typically 15% from the one measured with infrared light and at worst 3 times it, in NaNO₂, and small entries were far rougher."}, "notes": ["The response has local fields but no excitons, and keeps r²SCAN's own gap, which is about 4.7 eV on its k-mesh, though a mesh can miss the band edges.", "d is half of χ⁽²⁾, in Voigt's notation with x along a and z along c. Symmetry, and Kleinman's at low frequency, gives the entries that aren't listed, and all change sign in the inverted crystal.", "A powder's d is Kurtz and Perry's root mean square over orientations, which ignores phase matching. The largest d is a size, without its sign.", "Miller's ratio is the powder's d over the cube of the mean linear susceptibility.", "A direction in square brackets is a lattice vector's.", "The tests that give the known error had no compound of Nd.", "The remaining notes are on the crystal's structure and ground state.", "Nd is calculated as trivalent, with its 4f electrons held in the core, so their moment and levels are left out. Its PAW file is pslibrary's, regenerated with an added f projector that was set by agreement with VASP.", "The gap in r²SCAN is usually too narrow, but the 4f levels that are left out, above all Pr's and Tb's, can really lie inside a wide gap, and make the real one narrower still."], "caution": "Some of these results are doubtful; see the notes after them.", "structure": {"cell": {"a": 10.588, "c": 4.082}, "sites": [["Nd", "3a", 0, 0, 0], ["H", "9b", 0.1613, 0.8387, 0.4634], ["C", "9b", 0.1802, 0.8198, 0.2082], ["O", "9b", 0.1339, 0.8661, 0.983], ["O", "9b", 0.2485, 0.7515, 0.1628]], "relaxed_in": "r²SCAN", "starting_structure": "a measured one from the Crystallography Open Database"}, "values": {"powder_d_pm_per_V": 1.69, "largest_d_with_pump_and_harmonic_polarised_alike_pm_per_V": 2.41, "light_polarised_for_that_d": "along [1 −1 0]", "d_pm_per_V": {"d22": 2.41, "d33": -0.64, "d31": -0.01}, "refractive_indices_for_light_polarised": {"across c": 1.716, "along c": 1.7}, "miller_ratio_pm_per_V": 0.236}, "ground_state": {"method": "r²SCAN", "program": "our DFT code", "energy_above_hull_meV_per_atom": 122, "magnetic_order_without_4f_moments": "none"}, "notes_on_the_results": {"notes": ["The k-points, the basis and the real-space grids leave an error of up to about 5% of the largest entry of χ⁽²⁾. That is the program's own bound, whose part from the k-points was 2 to 25 times the true error in our tests."]}, "run_times": {"this_property": ["Our DFT code, r²SCAN DFPT Raman tensors and χ⁽²⁾ with their ground state (13 atoms, 4×4×4 k-mesh, 4×4×4 k-mesh for the field's response in a reduced basis): 2.8 min on 16 vCPUs (Intel Xeon)."]}}